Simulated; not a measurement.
{"material": "amorphous SiO₂/largely crystalline HfO₂ with an oxide layer of 75% In and 25% Ho", "family": "dipole layers between amorphous silica and largely crystalline hafnia", "design": {"dopant": "Ho", "codopant": "In", "share": 75}, "added_cations_1e14_per_cm2": {"Ho": 1.81, "In": 5.44}, "method": "Learned potentials made this structure. NEP89 quenched the two films, and PET-MAD relaxed them, and then, with every mass set to 25 u, melted the middle of the stack at 5000 K, held it at 3200 K for 4.5 ps, cooled it to 1400 K in 9 ps and then to 100 K, and relaxed it. r²SCAN in our DFT code at 500 eV (PAW, Γ point, dipole correction) then relaxed it for up to 12 steps, towards 0.12 eV/Å. Atoms tagged 0 stayed where the potentials put them, and those tagged 2 moved as one body. The undoped stacks' and crystalline oxides' values were calculated beforehand in our DFT code, with the same PAW files. A threshold shift is the vacuum step of a blank, which is the same stack with a layer of HfO₂, less this stack's. The learned potential is poor for open 4f shells, so it melted Y in place of Ho, and only the DFT relaxation tells the two apart. There Ho is trivalent, with its 4f electrons held in the core, so their levels are left out of the gap.", "check_against_measurements": "This method missed its check: for six elements, differences between mean shifts were 0.32 V off, where 0.25 was allowed and predicting no change gives 0.44. That supports a large change's direction, and not its size. The other quantities are unchecked. No measured shift was compared for Ho. No measured shift was compared for In.", "limits": "There is no silicon channel, gate metal or fixed charge, and the layer was put at the interface by hand. The potentials have no explicit long-range electrostatics. PET-MAD's energies favour large dipoles more than r²SCAN's do, so it probably exaggerates differences between layers. The slab's free faces can set its gap. The melt's height is fixed by an assumed volume for each oxide, which the added thickness mostly repeats.", "note": "This is one small glass. Its step scatters from glass to glass by 0.6 to 1.2 V, depending on the layer, so only the mean of many is a prediction. A state's shares are as our DFT code divides it among the atoms, and another division would give other shares.", "caution": "Some of these results are doubtful; see the notes after them.", "zero_of_the_shifts": "The blank only adds HfO₂ to HfO₂, which should shift nothing, yet its vacuum step lies 0.26 ± 0.05 V from that of the stack with no layer, for an unknown cause. So the zero of these shifts is unsure by about that much, and those from the blank were mostly more negative than the measured ones. This layer's mean shift is negative from the blank and positive from the stack with no layer, so the calculation doesn't show which way it moves a threshold.", "threshold_shift_of_all_cells_V": {"mean": -0.193, "standard_error": 0.067, "cells": 126, "mean_from_the_stack_with_no_layer": 0.059}, "r2SCAN": {"vacuum_step_hafnia_less_silica_eV": -1.663, "slab_gap_eV": 3.012, "highest_filled_state_shares": {"O": 0.95, "Si": 0.01, "Hf": 0.03, "Ho": 0.01, "In": 0.01}, "lowest_empty_state_shares": {"O": 0.56, "Si": 0.01, "Hf": 0.04, "Ho": 0.02, "In": 0.36}, "threshold_shift_V": 0.018, "largest_force_left_eV_per_angstrom": 0.05, "dopants": {"Ho": {"effective_coordination_number": 4.97, "oxygen_bond_angstrom": 2.227, "share_of_its_oxygens_on_Si": 0.4, "share_of_its_oxygens_on_Hf": 0.4}, "In": {"effective_coordination_number": 3.98, "oxygen_bond_angstrom": 2.074, "share_of_its_oxygens_on_Si": 0.22, "share_of_its_oxygens_on_Hf": 0.56}}, "Si_O_Si_bridges": 45, "oxygens_on_one_Si": 6, "O_O_bonds": 0}, "structure_from_the_learned_potentials": {"cell_angstrom": [10.5, 10.5, 29.0], "elements": "O Si Si O O Si Si O O Si O O Si O O O O O Si O O O O O O O O O Si O O Si O O O Si Si O O O Si O O O Si O O Si O O Si Si Si O Si O O O O Si O O Si Si Si O Si Si O O O O O O Hf O Hf Hf O O O O Hf Hf O Hf O O O O O O Hf Hf O O Hf Hf O O Hf O O Hf Hf O O O O Hf Hf O O Hf O O Hf O O O O O Hf O O Hf O Hf O Hf O O O O Hf O O O Hf O O O O Hf O Ho O In O In Ho O O O O In In In O O O In O O", "tags": "01110100000101101000111101010101000000001111011110100011100101011101100111221122212122111222121122112212222111121121112212121211122222121122112111111111111111111111", "positions_angstrom": [[0.079, 10.281, 7.659], [8.068, 3.154, 11.6], [7.314, 5.785, 10.57], [0.721, 3.752, 9.805], [1.404, 2.57, 7.455], [6.729, 3.344, 9.077], [5.028, 10.358, 7.023], [2.867, 2.865, 5.345], [10.083, 4.404, 7.679], [9.795, 4.608, 6.067], [2.537, 8.238, 8.427], [7.91, 2.772, 10.018], [1.362, 2.436, 5.834], [6.377, 9.947, 11.106], [4.067, 0.594, 10.673], [9.0, 10.304, 5.5], [8.528, 6.789, 10.177], [5.268, 10.115, 8.602], [1.043, 3.939, 8.255], [8.203, 4.44, 5.716], [0.274, 8.49, 10.145], [6.048, 6.606, 11.19], [1.322, 1.874, 11.661], [9.602, 0.388, 12.473], [4.459, 1.349, 6.72], [8.46, 10.486, 16.376], [0.972, 0.906, 5.443], [4.366, 8.4, 10.356], [0.024, 10.211, 6.022], [1.734, 4.61, 12.041], [4.045, 9.175, 6.49], [4.303, 2.202, 10.796], [6.815, 3.069, 7.499], [0.403, 8.743, 5.5], [2.076, 5.134, 7.86], [9.358, 0.05, 8.711], [3.682, 5.298, 8.082], [0.218, 3.483, 5.307], [10.279, 6.094, 5.617], [7.656, 1.917, 5.38], [4.524, 6.84, 10.696], [9.322, 6.34, 13.778], [7.71, 4.74, 11.757], [3.065, 3.08, 10.225], [0.621, 7.326, 6.24], [4.119, 5.686, 9.622], [4.416, 2.672, 12.33], [5.065, 9.891, 10.199], [8.548, 9.318, 9.435], [2.228, 7.192, 6.03], [10.074, 7.665, 13.269], [4.264, 2.882, 6.191], [7.805, 0.562, 6.245], [8.265, 0.832, 7.79], [10.257, 1.42, 11.476], [5.448, 2.648, 9.744], [6.819, 4.972, 9.264], [6.435, 10.212, 6.241], [4.238, 3.925, 7.448], [1.891, 6.187, 11.723], [4.31, 6.599, 7.328], [1.641, 6.457, 10.141], [3.308, 7.849, 7.039], [1.691, 3.322, 11.027], [1.186, 7.647, 9.108], [9.997, 0.947, 9.916], [7.058, 3.302, 5.928], [9.194, 8.244, 10.462], [3.518, 6.563, 12.026], [5.545, 3.432, 5.312], [0.199, 7.421, 7.825], [9.623, 2.9, 11.858], [9.678, 7.371, 20.055], [1.812, 1.822, 18.013], [4.212, 3.754, 22.167], [0.33, 3.756, 23.642], [5.551, 8.851, 19.496], [0.688, 8.843, 19.497], [5.628, 5.508, 21.685], [3.098, 5.503, 21.879], [2.772, 0.252, 23.69], [7.149, 9.139, 18.248], [6.876, 2.003, 23.268], [3.078, 5.549, 19.395], [8.349, 5.504, 21.88], [6.877, 9.002, 23.268], [10.303, 8.697, 14.488], [10.349, 6.253, 17.577], [1.56, 4.181, 19.459], [8.021, 7.252, 23.692], [5.581, 3.756, 23.64], [5.625, 2.006, 21.682], [5.429, 2.057, 19.511], [1.627, 9.001, 23.269], [0.347, 1.093, 15.469], [9.707, 3.625, 20.124], [1.627, 5.502, 23.27], [4.214, 7.254, 22.169], [1.566, 9.468, 17.435], [6.927, 7.293, 19.761], [1.627, 2.003, 23.268], [0.331, 0.256, 23.641], [9.709, 9.042, 18.081], [9.464, 3.754, 22.168], [9.463, 7.255, 22.168], [0.33, 7.258, 23.644], [0.376, 2.007, 21.684], [7.817, 7.526, 16.332], [9.755, 0.295, 20.029], [6.287, 4.154, 16.591], [6.439, 5.342, 19.568], [3.099, 9.002, 21.88], [8.351, 5.425, 18.89], [10.398, 5.452, 19.505], [8.022, 0.252, 23.69], [4.587, 9.298, 17.734], [0.492, 2.076, 19.541], [4.485, 4.007, 20.025], [2.772, 7.25, 23.692], [3.098, 2.005, 21.879], [4.357, 7.149, 19.988], [8.348, 9.004, 21.88], [3.037, 0.136, 18.306], [2.773, 3.753, 23.693], [1.655, 6.991, 19.488], [9.462, 0.254, 22.167], [1.767, 0.027, 19.849], [8.477, 0.3, 18.442], [4.4, 0.142, 20.018], [4.212, 0.254, 22.167], [5.58, 0.258, 23.64], [0.378, 5.508, 21.685], [8.349, 2.005, 21.878], [5.58, 7.257, 23.643], [8.386, 7.393, 18.228], [0.377, 9.007, 21.684], [2.534, 6.833, 14.903], [9.61, 1.954, 18.035], [6.877, 5.502, 23.269], [5.627, 9.007, 21.685], [4.294, 1.744, 17.911], [6.909, 0.796, 19.482], [8.023, 3.752, 23.692], [10.43, 9.857, 16.098], [9.05, 8.378, 12.114], [7.557, 10.392, 12.766], [7.219, 2.202, 12.609], [2.93, 3.141, 16.855], [6.204, 0.376, 14.506], [9.887, 2.79, 16.088], [6.403, 9.36, 16.112], [5.991, 7.994, 14.307], [1.153, 3.899, 15.978], [5.861, 5.756, 17.738], [0.949, 7.175, 12.562], [1.435, 5.942, 16.313], [7.518, 6.478, 14.591], [5.513, 2.22, 13.931], [4.777, 3.075, 15.705], [8.067, 3.752, 15.881], [6.548, 3.401, 18.52], [4.392, 6.663, 14.282], [5.889, 5.254, 14.785], [3.152, 5.183, 17.458]]}, "structure_after_r2SCAN": {"cell_angstrom": [10.5, 10.5, 29.0], "elements": "O Si Si O O Si Si O O Si O O Si O O O O O Si O O O O O O O O O Si O O Si O O O Si Si O O O Si O O O Si O O Si O O Si Si Si O Si O O O O Si O O Si Si Si O Si Si O O O O O O Hf O Hf Hf O O O O Hf Hf O Hf O O O O O O Hf Hf O O Hf Hf O O Hf O O Hf Hf O O O O Hf Hf O O Hf O O Hf O O O O O Hf O O Hf O Hf O Hf O O O O Hf O O O Hf O O O O Hf O Ho O In O In Ho O O O O In In In O O O In O O", "tags": "01110100000101101000111101010101000000001111011110100011100101011101100111221122212122111222121122112212222111121121112212121211122222121122112111111111111111111111", "positions_angstrom": [[0.079, 10.281, 7.659], [8.071, 3.095, 11.578], [7.325, 5.74, 10.544], [0.707, 3.726, 9.801], [1.404, 2.57, 7.455], [6.734, 3.311, 9.068], [5.028, 10.358, 7.023], [2.867, 2.865, 5.345], [10.083, 4.404, 7.679], [9.795, 4.608, 6.067], [2.537, 8.238, 8.427], [7.938, 2.76, 9.99], [1.362, 2.436, 5.834], [6.427, 9.88, 11.055], [4.095, 0.534, 10.7], [9.0, 10.304, 5.5], [8.539, 6.728, 10.114], [5.268, 10.115, 8.602], [1.043, 3.939, 8.255], [8.203, 4.44, 5.716], [0.279, 8.451, 10.144], [6.079, 6.572, 11.179], [1.32, 1.826, 11.646], [9.607, 0.307, 12.438], [4.459, 1.349, 6.72], [8.411, 10.303, 16.033], [0.972, 0.906, 5.443], [4.396, 8.361, 10.324], [0.024, 10.211, 6.022], [1.813, 4.535, 11.983], [4.045, 9.175, 6.49], [4.296, 2.149, 10.725], [6.815, 3.069, 7.499], [0.403, 8.743, 5.5], [2.076, 5.134, 7.86], [9.358, 0.05, 8.711], [3.682, 5.298, 8.082], [0.218, 3.483, 5.307], [10.279, 6.094, 5.617], [7.656, 1.917, 5.38], [4.558, 6.809, 10.671], [9.35, 6.162, 13.618], [7.703, 4.689, 11.741], [3.038, 2.965, 10.11], [0.621, 7.326, 6.24], [4.14, 5.645, 9.616], [4.384, 2.697, 12.231], [5.093, 9.849, 10.187], [8.566, 9.282, 9.394], [2.228, 7.192, 6.03], [10.069, 7.511, 13.14], [4.264, 2.882, 6.191], [7.805, 0.562, 6.245], [8.265, 0.832, 7.79], [10.259, 1.371, 11.479], [5.463, 2.575, 9.699], [6.798, 4.934, 9.256], [6.435, 10.212, 6.241], [4.238, 3.925, 7.448], [1.927, 6.109, 11.645], [4.31, 6.599, 7.328], [1.66, 6.406, 10.075], [3.308, 7.849, 7.039], [1.709, 3.249, 10.976], [1.193, 7.628, 9.097], [9.99, 0.936, 9.914], [7.058, 3.302, 5.928], [9.192, 8.19, 10.406], [3.531, 6.522, 11.966], [5.545, 3.432, 5.312], [0.199, 7.421, 7.825], [9.617, 2.844, 11.887], [9.648, 7.202, 19.724], [1.776, 1.643, 17.701], [4.179, 3.581, 21.83], [0.297, 3.584, 23.305], [5.527, 8.675, 19.174], [0.655, 8.67, 19.179], [5.595, 5.336, 21.348], [3.065, 5.331, 21.542], [2.739, 0.08, 23.353], [7.126, 8.96, 17.936], [6.843, 1.83, 22.931], [3.043, 5.389, 19.04], [8.316, 5.331, 21.543], [6.844, 8.829, 22.931], [10.333, 8.506, 14.36], [10.28, 6.117, 17.263], [1.515, 4.017, 19.101], [7.988, 7.079, 23.354], [5.548, 3.584, 23.303], [5.592, 1.834, 21.345], [5.381, 1.905, 19.173], [1.594, 8.828, 22.932], [0.371, 0.959, 15.171], [9.659, 3.444, 19.781], [1.594, 5.33, 22.933], [4.18, 7.081, 21.832], [1.549, 9.28, 17.164], [6.905, 7.132, 19.454], [1.594, 1.83, 22.931], [0.298, 0.084, 23.304], [9.674, 8.899, 17.768], [9.431, 3.581, 21.831], [9.43, 7.082, 21.831], [0.297, 7.085, 23.307], [0.343, 1.834, 21.347], [7.741, 7.333, 16.022], [9.692, 0.132, 19.699], [6.251, 4.024, 16.312], [6.396, 5.198, 19.265], [3.066, 8.83, 21.543], [8.3, 5.259, 18.558], [10.348, 5.278, 19.169], [7.989, 0.079, 23.353], [4.566, 9.124, 17.418], [0.438, 1.904, 19.203], [4.426, 3.835, 19.691], [2.738, 7.078, 23.355], [3.065, 1.832, 21.542], [4.332, 6.978, 19.659], [8.315, 8.831, 21.543], [3.009, -0.033, 18.013], [2.74, 3.58, 23.356], [1.617, 6.82, 19.157], [9.429, 0.082, 21.83], [1.723, -0.135, 19.548], [8.421, 0.138, 18.107], [4.358, -0.03, 19.692], [4.179, 0.081, 21.83], [5.547, 0.085, 23.303], [0.345, 5.335, 21.348], [8.316, 1.832, 21.541], [5.547, 7.084, 23.306], [8.362, 7.225, 17.893], [0.344, 8.834, 21.347], [2.503, 6.818, 14.711], [9.588, 1.753, 17.671], [6.844, 5.33, 22.932], [5.594, 8.834, 21.348], [4.249, 1.568, 17.59], [6.844, 0.626, 19.126], [7.99, 3.58, 23.355], [10.43, 9.748, 15.86], [9.016, 8.285, 12.058], [7.568, 10.296, 12.73], [7.213, 2.092, 12.519], [2.839, 2.995, 16.542], [6.118, 0.241, 14.345], [9.832, 2.628, 15.718], [6.33, 9.167, 15.851], [5.964, 7.863, 14.05], [1.071, 3.776, 15.665], [5.762, 5.608, 17.46], [0.948, 7.077, 12.442], [1.351, 5.818, 15.99], [7.472, 6.317, 14.248], [5.478, 2.086, 13.772], [4.718, 2.978, 15.489], [7.999, 3.554, 15.546], [6.519, 3.246, 18.216], [4.361, 6.546, 14.152], [5.847, 5.116, 14.516], [3.072, 5.044, 17.111]]}, "notes_on_the_results": {"known_limit": "Where our DFT code holds a lanthanide's 4f shell in the core, it uses pslibrary's PAW files with an added f projector. That projector was set by agreement with VASP, so a repeat in VASP isn't wholly independent. "}, "run_times": ["melt and quench of 2 cells with the learned potential PET-MAD, 64 runs (164 atoms): 1,989 to 6,169 s each on 4 vCPUs (AMD EPYC, Intel Xeon).", "r²SCAN relaxation in our DFT code, 128 runs (164 atoms): 141 to 1,187 s each on 16 vCPUs (AMD EPYC, Intel Xeon).", "HSE06 single point in our DFT code, 4 runs (164 atoms): 423 to 1,317 s each on 16 vCPUs (AMD EPYC, Intel Xeon)."]}